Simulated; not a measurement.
{"series": "Ru(Cp)* + O* → Ru(cyclo[CCHCHCHCH])* + OH* (Cp is cyclopentadienyl, C5H5), on the clean faces of conductors", "what_changes": "the face", "about": "These values are gathered from the members' own records, and the series may have further members that aren't given here. A pair of members is compared in the methods that have both. The methods disagree on it if two put it in opposite orders, each by more than any stated margin, and it's otherwise too close to tell if one is within that margin. Signs are counted likewise. A percentage is null where the mean size is within the margin. Agreement between methods doesn't show that they're right.", "quantities": [{"quantity": "the reaction's energy, in eV", "methods_and_checks": ["Plane-wave PAW DFT. rev-vdW-DF2 made the structures and vibrations, from starts that learned potentials proposed, and r²SCAN+rVV10, optB88-vdW and RPBE are single points on those structures. optB88-vdW is close kin to rev-vdW-DF2, so their agreement shows little, and RPBE has no dispersion, so it binds large fragments too weakly. A star marks what is adsorbed. Each fragment is alone in its cell on a clean face, where a film that grows is crowded and rough. Energies are electronic, with no zero-point energy unless they say so. Against 9 binding energies of H, O and small molecules on Ru, Rh and Ir, derived from measurements, the mean absolute error was 0.33 eV (29% of the mean size) in rev-vdW-DF2, 0.49 (43%) in r²SCAN+rVV10, 0.33 (29%) in optB88-vdW and 0.29 (25%) in RPBE. In rev-vdW-DF2, all of them were too strong. RPBE's error is mostly that of NH₃ and two alkanes, which it binds too weakly or not at all. In rev-vdW-DF2, 7 differences between them of over 0.2 eV (0.61 on average) were 25% off, and 100% had the right sign. So rev-vdW-DF2 missed our pass mark (0.2 eV and 25%, with differences under 50% off and 85% right in sign). Trends between faces are barely tested. No measured case had a halogen, a precursor or a large ligand, or was on Mo or a compound. In all 26 whole reactions that were checked against tabulated enthalpies (of metal halides, carbonyls and RuO₄), all four methods put the way from the gaseous precursor to the film too far uphill, by a mean 1.6 to 1.9 eV a molecule (47% to 57% of the mean size). Their spread doesn't show this error, and how it's shared among the steps is unknown."], "members": [{"member": "Ru(0001)", "note": "Ru(cyclo[CCHCHCHCH])* has a ring that lies on the slab, and holds its Ru by only one carbon, so it's well on the way to splitting.", "rev-vdW-DF2": 0.55, "r²SCAN+rVV10": 0.54, "optB88-vdW": 0.71, "RPBE": 1.23}, {"member": "Ru(10-11)", "note": "Ru(cyclo[CCHCHCHCH])* has a ring that lies on the slab, and holds its Ru by only one carbon, so it's well on the way to splitting.", "rev-vdW-DF2": 0.44, "r²SCAN+rVV10": 0.35, "optB88-vdW": 0.56, "RPBE": 1.13}, {"member": "Ru(10-15)", "note": "Ru(Cp)* has a ring that lies on the slab, and holds its Ru by only one carbon, so it's well on the way to splitting. Ru(cyclo[CCHCHCHCH])* has a ring that lies on the slab, and holds its Ru by only one carbon, so it's well on the way to splitting.", "rev-vdW-DF2": 0.45, "r²SCAN+rVV10": 0.43, "optB88-vdW": 0.49, "RPBE": 0.59}], "agreement": {"margin": 0.05, "all methods but RPBE": {"on_each_member's_sign": {"agree": 3, "disagree": 0}, "on_each_pair's_order": {"agree": 2, "disagree": 1}}, "all methods": {"on_each_member's_sign": {"agree": 3, "disagree": 0}, "on_each_pair's_order": {"agree": 2, "disagree": 1}}, "r²SCAN+rVV10 against rev-vdW-DF2": {"on_each_member's_sign": {"agree": 3, "disagree": 0}, "on_each_pair's_order": {"agree": 2, "disagree": 0, "too_close_to_tell": 1}, "mean_difference": -0.04, "mean_absolute_difference_as_percent_of_the_mean_size": 8.3, "mean_absolute_difference_in_changes_between_members_as_percent_of_their_mean_size": 72.7}, "optB88-vdW against rev-vdW-DF2": {"on_each_member's_sign": {"agree": 3, "disagree": 0}, "on_each_pair's_order": {"agree": 2, "disagree": 0, "too_close_to_tell": 1}, "mean_difference": 0.107, "mean_absolute_difference_as_percent_of_the_mean_size": 22.2, "mean_absolute_difference_in_changes_between_members_as_percent_of_their_mean_size": 109.1}, "RPBE against rev-vdW-DF2": {"on_each_member's_sign": {"agree": 3, "disagree": 0}, "on_each_pair's_order": {"agree": 2, "disagree": 0, "too_close_to_tell": 1}, "mean_difference": 0.503, "mean_absolute_difference_as_percent_of_the_mean_size": 104.9, "mean_absolute_difference_in_changes_between_members_as_percent_of_their_mean_size": 500.0}}}, {"quantity": "the barrier, as the rise from the reactants to the highest of them, the top and the products, in eV", "methods_and_checks": ["Plane-wave PAW DFT. rev-vdW-DF2 made the structures and vibrations, from starts that learned potentials proposed, and r²SCAN+rVV10, optB88-vdW and RPBE are single points on those structures. optB88-vdW is close kin to rev-vdW-DF2, so their agreement shows little, and RPBE has no dispersion, so it binds large fragments too weakly. A star marks what is adsorbed. Each fragment is alone in its cell on a clean face, where a film that grows is crowded and rough. Energies are electronic, with no zero-point energy unless they say so. Against 15 barriers of small molecules on Ru, Rh, Ir and NiAl, derived from measurements (three are those of functionals that match molecular beams, one of them RPBE), the mean absolute error was 0.41 eV (46% of the mean size) in rev-vdW-DF2, 0.50 (55%) in r²SCAN+rVV10, 0.35 (39%) in optB88-vdW and 0.16 (18%) in RPBE. On average rev-vdW-DF2 put the 7 from the gas 0.56 eV (77%) too low, the 5 splittings on the surface 0.29 eV (31%) too low and the 3 recombinations 0.28 eV (22%) too high. In rev-vdW-DF2, 29 differences between them of over 0.2 eV (0.87 on average) were 58% off, and 86% had the right sign. So rev-vdW-DF2 missed our pass mark (0.2 eV and 25%, with differences under 50% off and 85% right in sign). RPBE met it. Trends between faces are barely tested. No measured case had a halogen, a precursor or a large ligand, or was on Mo or a silicide. In all 26 whole reactions that were checked against tabulated enthalpies (of metal halides, carbonyls and RuO₄), all four methods put the way from the gaseous precursor to the film too far uphill, by a mean 1.6 to 1.9 eV a molecule (47% to 57% of the mean size). Their spread doesn't show this error, and how it's shared among the steps is unknown."], "members": [{"member": "Ru(0001)", "note": "Ru(cyclo[CCHCHCHCH])* has a ring that lies on the slab, and holds its Ru by only one carbon, so it's well on the way to splitting.", "rev-vdW-DF2": 1.83, "r²SCAN+rVV10": 1.9, "optB88-vdW": 1.93, "RPBE": 2.13}, {"member": "Ru(10-11)", "note": "Ru(cyclo[CCHCHCHCH])* has a ring that lies on the slab, and holds its Ru by only one carbon, so it's well on the way to splitting.", "rev-vdW-DF2": 1.59, "r²SCAN+rVV10": 1.58, "optB88-vdW": 1.69, "RPBE": 1.94}, {"member": "Ru(10-15)", "note": "Ru(Cp)* has a ring that lies on the slab, and holds its Ru by only one carbon, so it's well on the way to splitting. Ru(cyclo[CCHCHCHCH])* has a ring that lies on the slab, and holds its Ru by only one carbon, so it's well on the way to splitting. ", "rev-vdW-DF2": 1.55, "r²SCAN+rVV10": 1.58, "optB88-vdW": 1.59, "RPBE": 1.57}], "agreement": {"margin": 0.05, "all methods but RPBE": {"on_each_member's_sign": {"agree": 3, "disagree": 0}, "on_each_pair's_order": {"agree": 2, "disagree": 0, "too_close_to_tell": 1}}, "all methods": {"on_each_member's_sign": {"agree": 3, "disagree": 0}, "on_each_pair's_order": {"agree": 2, "disagree": 0, "too_close_to_tell": 1}}, "r²SCAN+rVV10 against rev-vdW-DF2": {"on_each_member's_sign": {"agree": 3, "disagree": 0}, "on_each_pair's_order": {"agree": 2, "disagree": 0, "too_close_to_tell": 1}, "mean_difference": 0.03, "mean_absolute_difference_as_percent_of_the_mean_size": 2.2, "mean_absolute_difference_in_changes_between_members_as_percent_of_their_mean_size": 28.6}, "optB88-vdW against rev-vdW-DF2": {"on_each_member's_sign": {"agree": 3, "disagree": 0}, "on_each_pair's_order": {"agree": 2, "disagree": 0, "too_close_to_tell": 1}, "mean_difference": 0.08, "mean_absolute_difference_as_percent_of_the_mean_size": 4.8, "mean_absolute_difference_in_changes_between_members_as_percent_of_their_mean_size": 21.4}, "RPBE against rev-vdW-DF2": {"on_each_member's_sign": {"agree": 3, "disagree": 0}, "on_each_pair's_order": {"agree": 2, "disagree": 0, "too_close_to_tell": 1}, "mean_difference": 0.223, "mean_absolute_difference_as_percent_of_the_mean_size": 13.5, "mean_absolute_difference_in_changes_between_members_as_percent_of_their_mean_size": 117.9}}}]}